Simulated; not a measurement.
{"formula": "CuI", "space_group": "F-43m", "property": "the elastic constants, and the bulk, shear and Young's moduli", "method": {"name": "small strains, starting from the crystal as relaxed in vdW-DF2", "program": "VASP 6.6.1", "run_in": "vdW-DF2", "as_run": ["VASP strained the relaxed crystal, in vdW-DF2."], "in_general": "The cell is strained slightly along each independent direction, its atoms are relaxed, and the elastic constants are read from the stresses, in the ground state's own method and magnetic order. The moduli are Hill's means for a dense polycrystal at 0 K. They say how a perfect crystal gives at first, and nothing of when it yields or breaks. Our DFT code, VASP or ABINIT gives the forces and stresses, and our own scripts fit the constants to them. Outside our DFT code they also relax the atoms, and they correct VASP's stress for its cutoff."}, "notes": ["VASP strained the relaxed crystal, in vdW-DF2."], "structure": {"cell": {"a": 6.31}, "sites": [["Cu", "4a", 0, 0, 0], ["I", "4c", 0.25, 0.25, 0.25]], "relaxed_in": "vdW-DF2", "starting_structure": "a measured one from the Crystallography Open Database"}, "values": {"bulk_modulus_in_GPa": 30, "shear_modulus_in_GPa": 11, "Young's_modulus_in_GPa": 30}, "notes_on_the_results": {"notes": ["Elastic constants in GPa (atoms relaxed under strains of about 1%): C₁₁ = 38.8, C₁₂ = 26.1, C₄₄ = 16.3.", "A polycrystal, by Hill's mean: bulk modulus 30.3 GPa, shear modulus 11.2 GPa, Young's modulus 29.9 GPa, Poisson's ratio 0.34."]}, "run_times": {"this_calculation": ["The learned potential PET-OMat, finite-difference Hessian to precondition DFT's relaxation, 2 runs (2 atoms): 9 s each on 4 vCPUs (AMD EPYC).", "VASP, vdW-DF2 relaxation in a fixed cell for the elastic constants, 2 runs (2 atoms, 9×9×9 k-mesh, 3 steps): 65 to 92 s each on 16 vCPUs (AMD EPYC).", "Together these used 43 vCPU-minutes."]}}